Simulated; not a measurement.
{"formula": "Ga3AlP4", "space_group": "P-43m", "property": "core-level binding energy in X-ray photoemission", "of": {"line": "Ga 2p3/2"}, "method": {"name": "HSE06 without the valence electrons' spin–orbit coupling, with a core electron taken out of one atom in a supercell of 32 atoms, and the valence electrons relaxed (ΔSCF)", "program": "dft", "known_error": "In our tests without moments, this calculation in HSE06 put 15 measured lines of elements past Ti too low by 0.4 to 2.8 eV, so only differences between one element's crystals should be set against measurements."}, "notes": ["The hole leaves the supercell charged. The DFT code adds 0.27 eV for its periodic images, with the electrons' permittivity of 8.8 that it gives in r²SCAN.", "Counted from the valence band's top, an energy tells as much of that top as of the atom's charge, and a spectrum that is counted from the Fermi level would lie higher.", "The energies are the calculation's own, with no measured line to set their scale. In the supercell, the DFT code's search for a lower state of the electrons was off. Satellites, vibrations and surfaces are left out.", "The remaining notes are on the crystal's structure and ground state.", "The gap in r²SCAN is typically 20 to 30% too narrow, by our tests."], "structure": {"cell": {"a": 5.46}, "sites": [["Ga", "3c", 0, 0.5, 0.5], ["Al", "1a", 0, 0, 0], ["P", "4e", 0.25, 0.25, 0.25]], "relaxed_in": "r²SCAN", "starting_structure": "an ordered model of a disordered alloy, made by putting other elements into a structure from the Materials Project or the Crystallography Open Database and relaxing it with the learned potential PET-OMat"}, "values": {"binding_energy_from_the_valence_band_top_eV": 1113.39, "counted_from": "the valence band's top"}, "ground_state": {"method": "r²SCAN", "program": "dft", "energy_above_hull_meV_per_atom": 3, "magnetic_order": "none"}, "notes_on_the_results": {"notes": ["The same calculation in plain r²SCAN gives 1119.06 eV. Part of that difference is the core's own, and alike in all of the element's crystals."]}, "run_times": {"this_property": ["HSE06 single point (8 atoms, 108 k-points): 14 s on 16 vCPUs (AMD EPYC).", "r²SCAN DFPT permittivity and Born charges with their ground state (8 atoms, 108 k-points, 256-point k-mesh for the density and further k-points of its own for the field's response): 27 s on 4 vCPUs (AMD EPYC).", "pydefect, image-charge correction: 3 s on 4 vCPUs (AMD EPYC).", "HSE06 ΔSCF core-level binding energy from a ground state and a spin-polarised core-hole run (32 atoms, 3×3×3 k-mesh): 11 min on 16 vCPUs (AMD EPYC).", "r²SCAN single point (8 atoms, 108 k-points): 5 s on 4 vCPUs (AMD EPYC).", "r²SCAN ΔSCF core-level binding energy from a ground state and a spin-polarised core-hole run (32 atoms, 3×3×3 k-mesh): 25 s on 16 vCPUs (AMD EPYC).", "Together these used 3.1 vCPU-hours."]}}